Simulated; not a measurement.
{"formula": "Ge", "space_group": "Fd-3m", "property": "Seebeck coefficient against doping and temperature", "of": {"carriers": "electrons"}, "method": {"name": "Boltzmann equation at a constant relaxation time, on r²SCAN's bands with spin–orbit coupling", "program": "The DFT code and BoltzTraP2 26.3.1", "known_error": "In our only tests with gaps over 1 eV in r²SCAN, on three oxides and TiCoSb, whose gaps reach 2.2 eV, it fell short of all 14 measured coefficients, typically by a third. Our checks add no k-points between the lines that a note describes, so a value can occasionally be off by several times what they show, above all where many bands cross near an edge, as in a supercell."}, "notes": ["Each mass is that of one parabolic band with as many electrons and the same conductivity or Seebeck coefficient. Those are of the electrons alone, and count the undoped crystal's own among them.", "While one sign of carrier conducts, the coefficient depends on how the relaxation time changes with energy, and not on its length. The second set of values has scattering in proportion to the density of states, which in doped crystals missed measurements by more, nearly always falling short, and sometimes had the wrong sign.", "The highest power factor is sought among the dopings of 10¹⁷ to 10²¹ per cm³ that give the coefficient the carriers' own sign, and leave the Fermi level within 0.5 eV of the gap.", "Doping only moves the Fermi level in the static crystal's bands, which is crude at 10²¹ per cm³. Phonon drag and polarons are left out, and whether the crystal can be so doped or so heated isn't calculated."], "caution": "Some of these results are doubtful; see the notes after them.", "structure": {"origin_choice": 2, "cell": {"a": 15.249}, "sites": [["Ge", "8a", 0.125, 0.125, 0.125], ["Ge", "32e", 0.2169, 0.2169, 0.2169], ["Ge", "96g", 0.0674, 0.0674, 0.3704]], "relaxed_in": "r²SCAN", "starting_structure": "a calculated one from the Materials Project"}, "values": {"net_doping_per_cm3": [1e+18, 1e+19, 1e+20, 1e+21], "seebeck_coefficient_microvolt_per_K": {"300 K": [-399, -209, -67, null], "600 K": [-491, -295, -123, null], "900 K": [-534, -348, -164, null]}, "seebeck_coefficient_with_scattering_by_density_of_states_microvolt_per_K": {"300 K": [-352, -166, -40, null], "600 K": [-439, -245, -81, null], "900 K": [-486, -293, -113, null]}, "conductivity_over_relaxation_time_1e18_per_ohm_m_s": {"300 K": [0.14, 1.4, 13, null], "600 K": [0.14, 1.3, 13, null], "900 K": [0.13, 1.3, 12, null]}, "undoped_seebeck_coefficient_microvolt_per_K": {"600 K": -618, "900 K": -485}, "undoped_seebeck_coefficient_with_scattering_by_density_of_states_microvolt_per_K": {"600 K": -891, "900 K": -609}, "undoped_conductivity_over_relaxation_time_1e18_per_ohm_m_s": {"600 K": 0.00047, "900 K": 0.028}, "undoped_carriers_of_each_sign_per_cm3": {"600 K": 2900000000000000.0, "900 K": 1.9e+17}, "fermi_level_above_the_conduction_band_bottom_eV": {"300 K": [-0.05, 0.01, 0.15, null], "600 K": [-0.17, -0.04, 0.14, null], "900 K": [-0.3, -0.12, 0.11, null]}, "conductivity_mass_in_electron_masses": {"300 K": [0.2, 0.2, 0.22, null], "600 K": [0.21, 0.21, 0.22, null], "900 K": [0.22, 0.22, 0.24, null]}, "seebeck_mass_in_electron_masses": {"300 K": [0.48, 0.48, 0.5, null], "600 K": [0.49, 0.49, 0.5, null], "900 K": [0.5, 0.5, 0.5, null]}, "highest_power_factor_over_relaxation_time_1e10_W_per_m_K2_s": {"300 K": 7.1, "600 K": 19, "900 K": 33}, "doping_at_that_power_factor_per_cm3": {"300 K": 3e+19, "600 K": 8e+19, "900 K": 1e+20}, "seebeck_coefficient_at_that_power_factor_microvolt_per_K": {"300 K": -137, "600 K": -135, "900 K": -148}, "gap_of_these_bands_eV": 1.06}, "ground_state": {"method": "r²SCAN", "program": "dft", "energy_above_hull_meV_per_atom": 45, "magnetic_order": "none"}, "notes_on_the_results": {"notes": ["The undoped crystal's own electrons and holes change the coefficient by 10 μV/K or more up to 10¹⁸ per cm³ at 900 K, and the second set's often at heavier doping and lower temperature too. Those values hang on the gap, and on giving electrons and holes the same relaxation time. r²SCAN usually makes a gap too narrow. In the DFT code and without spin–orbit coupling, HSE06 gives these bands a gap of 1.43 eV.", "The bands have a gap of 1.06 eV, against a gap of 1.06 eV without spin–orbit coupling.", "Within 0.3 eV of their bottom, the conduction bands have minima at L (4 valleys). Valleys with a barrier of under 15 meV between them count as one. Where two bands cross, the interpolation can make the crossing look like a valley.", "The sums count the calculated bands' states within 1.2 eV of the band edges, with BoltzTraP2's limit on the Fermi function's argument (fd._FD_XMAX) set to 60. For the second set, our script finds the mean squared velocity at each energy in bins of 0.005 meV, on up to eight randomly shifted k-meshes.", "BoltzTraP2 interpolated the bands from 142 k-points that symmetry leaves distinct, and misses further points near the edges by about 2 meV. The crystal's lattice planes lie up to 8.8 Å apart, so each k-point near a band edge was put on a line of 16 across the zone, at right angles to those planes. As a check, the sums were repeated with lines of half as many, with other random shifts. That changes the given tables of Seebeck coefficients and conductivities by 1% or less, with a coefficient's size taken as at least 86 μV/K and at most 500.", "The undoped values hang on the gap, and the coefficient above all on the assumption that electrons and holes have the same relaxation time. At 600 K they hold only for a perfect crystal, since a real one's defects can outnumber so few carriers. At 300 K so few carriers cross the gap that they aren't given.", "A null Seebeck coefficient at one doping is where the Fermi level would lie over 0.5 eV beyond the gap, which wasn't calculated.", "The remaining notes are on the crystal's structure and ground state.", "Another structure of this formula, a measured one (COD 9011999) in space group Fd-3m too but with its atoms arranged differently, lies 44 meV per atom below the crystal.", "At its size, the gap in r²SCAN is typically 20 to 40% too narrow, by our tests, and can be under half the real one."]}, "run_times": {"this_property": ["r²SCAN+SOC single point with band energies, 5 runs (34 atoms, 16 k-points): from 36 s (bands at 8 k-points) to 3.4 min (bands at 46 k-points) on 16 vCPUs, summing to 11 min.", "BoltzTraP2, band interpolation and Boltzmann transport, 2 runs (34 atoms, 22 bands): 8 s (142 irreducible k-points) and 13 s (134 irreducible k-points) on 4 vCPUs (AMD EPYC).", "BoltzTraP2, band interpolation and search for valleys (34 atoms, 22 bands, 57 irreducible k-points): 3 s on 4 vCPUs (Intel Xeon).", "Together these used 3.0 vCPU-hours."]}}